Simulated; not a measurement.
{"film": "amorphous In–Zn oxide (In:Zn = 1:3)", "defect": "one Cl in place of an O", "series": "Cl atoms in place of O in amorphous In–Zn oxide (In:Zn = 1:3), from site to site", "method": "Plane-wave PAW DFT in our DFT code, at the one k-point (¼, ¼, ¼) and at the film's own fixed lattice. r²SCAN found the structures, with the middle of a smooth cutoff at 330 eV in the searches and then at 540 eV. HSE06, DD-PBE0 and HISS are single points at those structures, at 510 eV. DD-PBE0 has 1/ε∞ = 0.252 of exact exchange, by the film's calculated ε∞, and HISS is a double range-separated hybrid. An even number of electrons was relaxed without spin, and then tested for a lower magnetic state in r²SCAN, but not in the hybrids. \"HSE06, relaxed\" is no single point, but has each structure converged again in HSE06. At each charge DFT relaxed starting structures about the site. Where a first round of those gave a form of the wanted sort, with an even number of electrons, a learned potential proposed more. The lowest form of that sort was taken, which needn't be the lowest in the cell. Where hops were searched, it then settled, step by step, into any lower minimum that it reaches with its charge kept, either over less than 0.2 eV or, if that minimum is no hop away, by a way no higher than its lowest hop. The film wasn't annealed about it. At +1 it's the ion Cl⁻ at the chosen O's site, or within 2.5 Å of it. At −1, r²SCAN searched for a form that traps two further electrons on metals, of which one lies within 4.2 Å of that site or of the ion. Where there is none, or the level (+1/−1) lies over the conduction edge, it's a shallow donor as far as this search shows, and any such trap is at most metastable. Its starts had the ion at or beside its site, so that form and level are for an ion that has had no time to diffuse away. Parting into a neutral vacancy and a distant ion is often lower, and is estimated apart, where both were calculated. That adds the vacancy's formation energy to that of the added ion that is its cell's lowest in r²SCAN, with no interaction or barrier. Charge 0 wasn't searched, since all three traps of one electron that we tested gave it to the band in a larger cell. A formation energy has the Fermi level at the same method's conduction edge, counts Cl from ½Cl₂ and O from ½O₂ at rest, and has Kumagai and Oba's correction for a charge's images. A level (q/q′) is the Fermi level at which those charges' lowest forms tie. Unless they say otherwise, levels are counted from the same method's conduction edge in the perfect cell, with its atoms at rest, so a positive one is in the band. The valence edge is that cell's highest filled level, and a level under it means that the holes would rather be in the band. Two charges' forms may lie at different places, and what is calculated from both then includes the energy of that move. The edges are from a 2×2×2 mesh through Γ. Electrons that spread over more than a quarter of the atoms are the band's, and give no value. Atoms' charges and spins, lengths and harmonic wavenumbers are r²SCAN's, the last with all but the defect's own atoms held. A free energy adds the ideal gases, those atoms' modes and an O₂'s spin states, less the chosen O's three modes for each O of the film that those atoms include or replace, and no other change in the film's vibrations or edges. To see whether the glass itself had relaxed, each of r²SCAN's forms was undone and relaxed, which can miss a gain. A form one hop away wasn't, and may include one. It's the end of a hop that was recorded, and others may end lower. In, Ga and Zn count as bonded to O, F or N within 2.65, 2.35 and 2.5 Å, and to Cl within 0.35 more. Two anions are bonded within 2.1 Å, or 2.3 with Cl. A metal's count of O leaves out an added O₂. Its bond to O is broken or made if it passes that length by 0.15 Å on both sides. Coordinates are in Å from the middle of the defect's anions, or from the O that has most of a lone hole, as are a form's distances to the chosen site and to other forms. The film's change leaves out any atom that is added or taken out, with its bonds.", "film's_making": "The film is modelled by 7 cubic, periodic and stoichiometric cells of 153 atoms, with no surface and no hydrogen of their own. A learned potential cooled each from a melt, at 30 K/ps from 1,900 to 700 K, at no pressure. Most compositions were cooled more slowly, but those like this one then tend to crystallise. 3 more of this film's cells were dropped for beginning to crystallise. r²SCAN relaxed the cells to zero pressure, though a cube keeps a shear stress of about 1 GPa, and aged them: it put a vacancy (neutral, and +2) or a proton at each O, or a hydride beside each metal atom, relaxed, undid that and relaxed again, and kept any form that was over 0.04 eV lower with no O–O or metal–metal bond. A wider search can still find lower ones. A sputtered or ALD film isn't made so, and its structure may differ.", "known_errors": "At 30 sites of ten such defects in three compositions, r²SCAN's search was repeated with up to twice the starts and other random shakes. Of their 55 forms, 51 kept their energy within 0.05 eV. The other four differed by 0.3 to 0.5 eV (20 to 35% of r²SCAN's mean gap), two each way, so a search can miss a lower form. The two that fell were among the five traps beside F or Cl, so the level (+1/−1) may well be too high, there by 0.15 eV. In cells four times as large, relaxed again in r²SCAN at the lower cutoff and with no new search, 55 formation energies moved by 0.13 eV, and 39 levels by 0.12 (root mean squares; both about 9% of that gap). Those of charged added O, of two holes and of two trapped electrons moved by up to 0.5. At the same structures, 16 r²SCAN levels differed in VASP by 0.04 eV, and 47 formation energies by 0.08 (root mean squares; 3 and 6% of that gap). At 15 sites this defect's formation energy at +1 was higher there, by 0.13 eV (9%) on average, for a reason that we haven't traced. From each method's conduction edge, 27 two-electron levels of added O, and of N, F or Cl in an O's place, lay on average 0.60 eV higher in r²SCAN than in the RPA with G₀W₀'s edge, and 0.42 higher in HSE06 (20 and 14% of G₀W₀'s gap). DD-PBE0's and HISS's differed from the RPA's by 2 and 4% of it (root mean squares).", "lab_check": "No energy or level of this defect in an amorphous film was compared with a measurement, so those and their trends with composition are unchecked. In crystals, the enthalpies of making ZnCl₂, GaCl₃ and InCl₃ from their metals' oxides and Cl₂, with O₂ given off, were compared with measured ones, at 298 K and with r²SCAN's harmonic modes. HSE06's were 0.06 eV off for each Cl (a root mean square; 25% of these small enthalpies), within our bar of 0.2 eV, r²SCAN's 28%, DD-PBE0's 24% and HISS's 9%. HSE06's changes between metals were off by 12% of the measured changes, within our bar of 50%. None has dispersion, which would lower these open crystals, so errors may cancel there. HSE06's gap of amorphous InGaZnO₄ is 21% under measured ones, and DD-PBE0's and HISS's are 8 to 9% over.", "cell": {"atoms": "In18 Zn54 O81", "side_Å": 12.46, "film's_density_g/cm³": 6.03}, "site": "cell 6, site 104 (Zn4), an O that was chosen at random, apart from its cell's others", "that_O_in_the_perfect_film": {"its_metals_(and_how_many_O_each_has)": "Zn at 1.92 Å (3 O), Zn at 1.96 Å (4 O), Zn at 1.99 Å (4 O), Zn at 2.02 Å (4 O)", "Bader_charge_e": -1.28, "electron's_potential_energy_over_the_mean_at_O_eV": 0.11, "atoms_within_3.5_Å_of_it_xyz": "O 0.00 0.00 0.00; Zn 0.09 1.62 1.02; Zn -1.59 -0.39 -1.08; Zn -0.36 -1.34 1.42; Zn 1.81 0.46 -0.78; O 0.11 -2.98 0.38; O -0.41 3.00 -0.16; O 2.09 -1.08 -1.90; O -3.01 0.38 0.05; O 2.88 0.83 0.81; O -1.93 1.38 -2.06; O -1.83 -0.55 2.53; Zn 1.62 -2.61 -0.91; O 1.25 -1.56 2.53; O 1.60 1.79 -2.16; O 0.22 1.45 2.89; O -1.83 -2.24 -1.65; Zn -0.23 2.16 -2.64; In -2.44 2.47 -0.29"}, "cell's_gap_eV": {"r²SCAN": 0.94, "HSE06": 2.08, "DD-PBE0": 2.78, "HISS": 2.96, "HSE06, relaxed": 2.11}, "calculated_static_permittivity_in_the_correction": 13.3, "charges": [{"charge": "+1", "starting_structures": "34", "it_is": "a chloride ion", "its_anions": [{"atom": "Cl", "its_metals_(and_how_many_O_each_has)": "Zn at 2.32 Å (3 O), Zn at 2.46 Å (3 O), Zn at 2.56 Å (4 O)", "Bader_charge_e": -0.66}], "from_the_chosen_site_Å": 0.4, "film's_change": {"furthest_move": "Zn by 2.44 Å", "move_over_0.5_Å": "4 Zn and 3 O", "bonds_broken": "4 Zn–O", "bonds_made": "6 Zn–O"}, "atoms_within_3.5_Å_xyz": "Cl 0.00 0.00 0.00; Zn -1.73 -0.62 -1.43; Zn 2.05 0.52 -1.25; Zn -0.73 -1.98 1.46; O 2.96 0.60 0.43; O 0.19 1.23 2.84; O -3.10 0.21 -0.32; O -1.81 1.19 -2.33; O -2.06 -0.79 2.31; O 0.05 -3.19 0.14; O 2.02 -1.18 -2.20; Zn 1.50 -2.67 -1.17; In -2.35 2.27 -0.57; O -0.58 3.28 -0.35", "its_own_atoms'_wavenumbers_cm⁻¹": [249, 194, 144], "formation_energy_eV": {"r²SCAN": 0.18, "HSE06": 0.47, "DD-PBE0": 0.77, "HISS": 0.85, "HSE06, relaxed": 0.49}, "of_which_the_images'_correction_in_r²SCAN_eV": 0.05, "to_add_for_a_free_energy_eV": {"against": "1 bar of Cl₂ and 0.2 bar of O₂"}}, {"charge": "−1", "starting_structures": "37, of which 37 shared their charge with a band, or had no bond to hold it", "no_form": "r²SCAN found none here, and the hybrids weren't tried."}], "levels_from_the_conduction_edge_eV": "None was found: in r²SCAN no form kept further electrons at the defect, so there it's probably a shallow donor.", "formation_energy_of_this_site's_bare_vacancy,_before_any_settling_elsewhere,_by_charge_eV": {"+2": {"r²SCAN": 2.14, "HSE06": 2.48, "DD-PBE0": 3.13, "HISS": 3.91, "HSE06, relaxed": 2.51}, "0": {"r²SCAN": 3.24, "HSE06": 3.21, "DD-PBE0": 3.24, "HISS": 3.95, "HSE06, relaxed": 3.21}}, "energy_of_filling_it_from_½Cl₂,_with_electrons_at_the_conduction_edge_eV": {"from charge 0 to +1": {"r²SCAN": -3.05, "HSE06": -2.74, "DD-PBE0": -2.47, "HISS": -3.11, "HSE06, relaxed": -2.72}, "from charge +2 to +1": {"r²SCAN": -1.95, "HSE06": -2.02, "DD-PBE0": -2.36, "HISS": -3.06, "HSE06, relaxed": -2.02}}, "if_it_parts_into_that_vacancy_and_a_distant_ion": {"added_ions_compared_in_this_cell": 1, "formation_energy_of_the_lowest_at_−1_eV": {"r²SCAN": -0.52, "HSE06": -0.33, "DD-PBE0": -0.66, "HISS": -0.82, "HSE06, relaxed": -0.35}, "its_sum_with_the_neutral_vacancy's_eV": {"r²SCAN": 2.72, "HSE06": 2.88, "DD-PBE0": 2.58, "HISS": 3.13, "HSE06, relaxed": 2.86}, "level_(+1/−1)_with_that_sum,_from_the_conduction_edge_eV": {"r²SCAN": 1.27, "HSE06": 1.21, "DD-PBE0": 0.91, "HISS": 1.14, "HSE06, relaxed": 1.18}, "note": "The bare vacancy is shallow in r²SCAN, so the band may take its electrons."}, "notes": ["At charge +1, this is the form into which it settled while its hops were searched, 0.05 eV under the first search's lowest in r²SCAN. "], "note_on_the_runs": "A run of rough relaxations has up to four, with the time of all and the steps of the longest.", "run_times": ["rough r²SCAN relaxations of a search, in our DFT code, 35 runs (153 atoms): 64 to 2,378 s each on 4 vCPUs (AMD EPYC, AMD EPYC 9755, Intel Xeon).", "relaxations with a learned potential, and not DFT (153 atoms): 5 s on one shared H100.", "r²SCAN relaxation and single point, in our DFT code, 5 runs (153 atoms): 190 to 277 s each on 8 vCPUs (AMD EPYC, Intel Xeon).", "single points in HSE06, DD-PBE0, HISS, with the search for lower states, in our DFT code, 2 runs (153 atoms): 36 to 43 s each on one H100.", "HSE06 relaxation and single point, in our DFT code, 2 runs (153 atoms): 23 to 40 s each on one H100.", "r²SCAN force constants by finite differences, in our DFT code, 3 runs (153 atoms): 233 to 256 s each on 8 vCPUs (AMD EPYC, AMD EPYC 9755).", "the molecule Cl₂ in each method, with its modes, in our DFT code (2 atoms): 154 s on 8 vCPUs (AMD EPYC).", "the molecule O₂ in each method, in our DFT code (2 atoms): 72 s on one H200.", "rough r²SCAN relaxations of a search, in our DFT code (153 atoms): 47 s on 8 vCPUs (AMD EPYC).", "single points in HSE06, DD-PBE0, HISS, with the search for lower states, in our DFT code (153 atoms): 36 s on one H200.", "HSE06 relaxation and single point, in our DFT code (153 atoms): 17 s on one H200.", "single points in r²SCAN, HSE06, DD-PBE0, HISS, with the search for lower states, in our DFT code (153 atoms): 91 s on one H200.", "single points in HSE06, with the search for lower states, in our DFT code (153 atoms): 29 s on one H200."]}